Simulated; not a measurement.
{"formula": "CoFeV4O12", "space_group": "P1", "property": "electric field gradients and quadrupole couplings", "method": {"name": "r²SCAN+U (U = 2.3 eV on Co, 2.5 eV on Fe and 1 eV on V)", "program": "dft", "known_error": "In our tests on 74 crystals, none a known magnet or with a U, 83 quadrupole couplings lay typically 10% from the measured ones, but small ones can be far off, and in four salts with nearly degenerate d orbitals Fe's Mössbauer splittings were mostly 1.6 to 3 times too large."}, "notes": ["The gradients are for atoms at rest. Vzz is the tensor's principal value of largest size. A coupling is the size of eQVzz/h, for the isotope's tabulated quadrupole moment Q (Stone, IAEA, INDC(NDS)-0833, 2021). A site's number counts its element's sites in the structure's order.", "The gradients are those of the magnetic state, whose order, uneven filling of the orbitals or slight distortion can give a site a gradient or an asymmetry that the structure's symmetry forbids. Where it makes a site's atoms differ, the largest is given. An NQR line leaves out the hyperfine field of that order, which would split it.", "The remaining notes are on the crystal's structure and ground state.", "In our tests on oxides, the gap in r²SCAN with a U missed measured ones by 0.5 eV on average, and was about as often too wide as too narrow.", "r²SCAN+U can choose the wrong magnetic order, or give one to a crystal that really has none.", "With a U, an order of the d orbitals can distort a crystal far more than it really does."], "caution": "Some of these results are doubtful; see the notes after them.", "values": {"sites": {"Co": {"Vzz_1e21_V_per_m2": 8.72, "asymmetry": 0.16, "isotope": "59Co", "quadrupole_coupling_size_MHz": 88.5, "highest_NQR_line_MHz": 18.9}, "Fe": {"Vzz_1e21_V_per_m2": 18.9, "asymmetry": 0.29}, "V1": {"Vzz_1e21_V_per_m2": -3.97, "asymmetry": 0.32, "Vzz_axis": "at 21° to its shortest bond (to O)", "isotope": "51V", "quadrupole_coupling_size_MHz": 4.99, "highest_NQR_line_MHz": 1.06}, "V2": {"Vzz_1e21_V_per_m2": -3.73, "asymmetry": 0.34, "Vzz_axis": "at 19° to its shortest bond (to O)", "isotope": "51V", "quadrupole_coupling_size_MHz": 4.69, "highest_NQR_line_MHz": 0.993}, "V3": {"Vzz_1e21_V_per_m2": -3.94, "asymmetry": 0.28, "Vzz_axis": "at 21° to its shortest bond (to O)", "isotope": "51V", "quadrupole_coupling_size_MHz": 4.95, "highest_NQR_line_MHz": 1.05}, "V4": {"Vzz_1e21_V_per_m2": -4.09, "asymmetry": 0.26, "Vzz_axis": "at 20° to its shortest bond (to O)", "isotope": "51V", "quadrupole_coupling_size_MHz": 5.15, "highest_NQR_line_MHz": 1.1}, "O1": {"Vzz_1e21_V_per_m2": 3.07, "asymmetry": 0.88, "isotope": "17O", "quadrupole_coupling_size_MHz": 1.9, "highest_NQR_line_MHz": 0.512}, "O2": {"Vzz_1e21_V_per_m2": -4.18, "asymmetry": 0.14, "isotope": "17O", "quadrupole_coupling_size_MHz": 2.59, "highest_NQR_line_MHz": 0.774}, "O3": {"Vzz_1e21_V_per_m2": 4.02, "asymmetry": 0.17, "isotope": "17O", "quadrupole_coupling_size_MHz": 2.49, "highest_NQR_line_MHz": 0.742}, "O4": {"Vzz_1e21_V_per_m2": 3.93, "asymmetry": 0.19, "isotope": "17O", "quadrupole_coupling_size_MHz": 2.43, "highest_NQR_line_MHz": 0.725}, "O5": {"Vzz_1e21_V_per_m2": -4.22, "asymmetry": 0.18, "isotope": "17O", "quadrupole_coupling_size_MHz": 2.61, "highest_NQR_line_MHz": 0.78}, "O6": {"Vzz_1e21_V_per_m2": 2.86, "asymmetry": 0.8, "isotope": "17O", "quadrupole_coupling_size_MHz": 1.77, "highest_NQR_line_MHz": 0.483}, "O7": {"Vzz_1e21_V_per_m2": 2.72, "asymmetry": 0.91, "isotope": "17O", "quadrupole_coupling_size_MHz": 1.68, "highest_NQR_line_MHz": 0.452}, "O8": {"Vzz_1e21_V_per_m2": -4.24, "asymmetry": 0.17, "isotope": "17O", "quadrupole_coupling_size_MHz": 2.62, "highest_NQR_line_MHz": 0.782}, "O9": {"Vzz_1e21_V_per_m2": 3.95, "asymmetry": 0.16, "isotope": "17O", "quadrupole_coupling_size_MHz": 2.45, "highest_NQR_line_MHz": 0.73}, "O10": {"Vzz_1e21_V_per_m2": 3.98, "asymmetry": 0.17, "isotope": "17O", "quadrupole_coupling_size_MHz": 2.46, "highest_NQR_line_MHz": 0.734}, "O11": {"Vzz_1e21_V_per_m2": -4.32, "asymmetry": 0.14, "isotope": "17O", "quadrupole_coupling_size_MHz": 2.67, "highest_NQR_line_MHz": 0.799}, "O12": {"Vzz_1e21_V_per_m2": 3.04, "asymmetry": 0.82, "isotope": "17O", "quadrupole_coupling_size_MHz": 1.88, "highest_NQR_line_MHz": 0.514}}}, "structure": {"cell": {"a": 5.796, "b": 6.7, "c": 6.727, "alpha": 84.06, "beta": 74.82, "gamma": 74.68}, "sites": [["Co", "1a", 0, 0, 0], ["Fe", "1a", 0.5003, 0.83, 0.1713], ["V", "1a", 0.0098, 0.5256, 0.8788], ["V", "1a", 0.4928, 0.3009, 0.2959], ["V", "1a", 0.5076, 0.708, 0.6994], ["V", "1a", 0.992, 0.1189, 0.4756], ["O", "1a", 0.0297, 0.2962, 0.9973], ["O", "1a", 0.1027, 0.951, 0.2836], ["O", "1a", 0.1973, 0.2813, 0.4395], ["O", "1a", 0.3052, 0.5446, 0.7326], ["O", "1a", 0.3907, 0.8798, 0.8894], ["O", "1a", 0.4723, 0.5317, 0.1805], ["O", "1a", 0.5294, 0.8239, 0.4699], ["O", "1a", 0.6106, 0.1106, 0.1239], ["O", "1a", 0.6951, 0.266, 0.459], ["O", "1a", 0.8032, 0.5608, 0.7187], ["O", "1a", 0.8967, 0.7175, 0.0474], ["O", "1a", 0.9759, 0.9993, 0.7034]], "relaxed_in": "r²SCAN+U (U = 2.3 eV on Co, 2.5 eV on Fe and 1 eV on V)", "starting_structure": "a calculated one from the Materials Project"}, "ground_state": {"method": "r²SCAN+U", "program": "dft", "energy_above_hull_meV_per_atom": 11, "magnetic_order": "ferromagnetic", "kind_of_order_is_decided_in_this_method": false}, "notes_on_the_results": {"notes": ["By Löwdin's projections, V1's d orbitals hold 3.21 electrons, and dxy + dx²−y² − (dxz + dyz)/2 − dz² is −0.20, with z along the axis of Vzz; V3's d orbitals hold 3.21 electrons, and dxy + dx²−y² − (dxz + dyz)/2 − dz² is −0.20, with z along the axis of Vzz; V4's d orbitals hold 3.21 electrons, and dxy + dx²−y² − (dxz + dyz)/2 − dz² is −0.20, with z along the axis of Vzz. These counts move charge from anions to cations, so they compare only between sites with like neighbours, and to about 0.03 electron. A positive imbalance makes Vzz more positive, but uneven p orbitals, which aren't counted, often outweigh it.", "Where the asymmetry is near 1, Vzz's sign and axis say little.", "The remaining notes are on the crystal's structure and ground state.", "The crystal's structure is within 0.1 Å of space group C2.", "The crystal's relaxation began in space group C2 with 18 atoms in the primitive cell, and didn't keep that symmetry.", "The magnetic order is undecided, since the lowest states are too close to rank with confidence.", "The gap depends on the order: in r²SCAN+U and on the same k-points, another state, with opposed spins and no net moment, has a gap that is 0.05 eV wider.", "The electrons with a U may settle in several states, and this is the lowest that a search found in this cell."]}, "run_times": {"this_property": ["r²SCAN+U single point with electric field gradients (18 atoms, 210 k-points, spin-polarised): 1.7 min on 16 vCPUs (AMD EPYC).", "r²SCAN+U single point (18 atoms, 210 k-points, spin-polarised): 2.0 min on 16 vCPUs (AMD EPYC).", "Together these used 59 vCPU-minutes."]}}